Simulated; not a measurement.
{"formula": "Sr3SbBO3", "space_group": "P6_3/mmc", "property": "band gap", "method": {"name": "HSE06, without phonons or spin–orbit coupling, but for the values that name the coupling", "program": "dft", "known_error": "In our tests on 150 semiconductors to which it gave 1 to 4 eV, HSE06 missed the measured gap by 0.3 eV on average, and was up to about 1 eV too narrow in ionic ones."}, "notes": ["The change that spin–orbit coupling makes to the gap is from HSE06 made self-consistent with it.", "In our tests on 16 gaps under 4 eV, HSE06 with the coupling was 0.2 eV narrower than measured on average, and it can be 1 eV narrower in an ionic crystal."], "structure": {"cell": {"a": 5.344, "c": 13.673}, "sites": [["Sr", "2b", 0, 0, 0.25], ["Sr", "4f", "1/3", "2/3", 0.6112], ["Sb", "2a", 0, 0, 0], ["B", "2c", "1/3", "2/3", 0.25], ["O", "6h", 0.4829, 0.9658, 0.25]], "relaxed_in": "r²SCAN", "starting_structure": "a calculated one, made by putting other elements into a structure from the Materials Project or the Crystallography Open Database and relaxing it with the learned potential PET-OMat"}, "values": {"band_gap_eV": 2.93, "gap_type": "indirect", "valence_top_at": "Γ", "conduction_bottom_at": "M", "least_direct_gap_eV": 3.02, "least_direct_gap_at": "M", "band_gap_with_spin_orbit_eV": 2.76, "least_direct_gap_with_spin_orbit_eV": 2.9}, "ground_state": {"method": "r²SCAN", "program": "dft", "energy_above_hull_meV_per_atom": 0, "band_gap_eV": 2.59, "band_gap_with_spin_orbit_eV": 2.44, "magnetic_order": "none"}, "run_times": {"this_property": ["HSE06 single point with band energies, 2 runs (16 atoms): 22 s (18 k-points, bands at 1 k-point) and 30 s (50 k-points, bands at 5 k-points) on 16 vCPUs.", "HSE06+SOC single point with band energies (16 atoms, 18 k-points, bands at 1 k-point): 74 s on 32 vCPUs (AMD EPYC).", "Together these used 53 vCPU-minutes."]}}